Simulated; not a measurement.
{"formula": "Cs3BiSe3", "space_group": "P2_13", "property": "dielectric response", "method": {"name": "r²SCAN perturbation theory for the field, and r²SCAN+rVV10 finite displacements for the vibrations, at 0 K", "program": "dft", "known_error": "In our tests of r²SCAN on salts of Pb or Bi, without spin–orbit coupling, the static permittivity was typically 17% from the measured one and up to 68% (12 crystals), and no electronic permittivity under 10 was compared with a measurement."}, "notes": ["The indices and the reflectance, at normal incidence, hold well below the gap and above the vibrations, and the polarisability is by Clausius and Mossotti's relation.", "Tensors have x along a and y in the plane of a and b, and a Born tensor is that of the atom at its site's listed position, with a row for each direction of the field. An element's sites are numbered in the structure's order.", "The listed frequencies are harmonic, at Γ and transverse, with each degenerate set given once. Stability away from Γ wasn't calculated.", "The static permittivity is for a cell that keeps its shape, so it leaves out any part from a piezoelectric strain.", "The remaining notes are on the crystal's structure and ground state.", "Without spin–orbit coupling, the gap in r²SCAN+rVV10 of a compound of Pb, Bi or Po can be far wider than the real one, as it is in PbTe and Bi₂Te₃.", "With spin–orbit coupling a gap in r²SCAN+rVV10 is usually too narrow, so it needn't be nearer the real one than the gap without."], "caution": "The crystal's structure or ground state is in some doubt; see the notes after the results.", "structure": {"cell": {"a": 10.538}, "sites": [["Cs", "4a", 0.0674, 0.0674, 0.0674], ["Cs", "4a", 0.3126, 0.3126, 0.3126], ["Cs", "4a", 0.8239, 0.8239, 0.8239], ["Bi", "4a", 0.5322, 0.5322, 0.5322], ["Se", "12b", 0.0028, 0.2077, 0.3915]], "relaxed_in": "r²SCAN+rVV10", "starting_structure": "a calculated one from the Materials Project"}, "values": {"static_permittivity": 7.65, "electronic_permittivity": 4.05, "ionic_permittivity": 3.6, "refractive_index": 2.01, "principal_refractive_indices": [2.012, 2.012, 2.012], "birefringence": 0.0, "reflectance_below_the_gap": 0.113, "electronic_polarisability_Å3_per_formula_unit": 35.2, "static_permittivity_tensor": [[7.65, 0, 0], [0, 7.65, 0], [0, 0, 7.65]], "electronic_permittivity_tensor": [[4.05, 0, 0], [0, 4.05, 0], [0, 0, 4.05]], "born_charges_e": [{"site": "Cs1", "mean": 1.41, "tensor": [[1.41, -0.06, 0.13], [0.13, 1.41, -0.06], [-0.06, 0.13, 1.41]]}, {"site": "Cs2", "mean": 1.18, "tensor": [[1.18, 0.09, 0.23], [0.23, 1.18, 0.09], [0.09, 0.23, 1.18]]}, {"site": "Cs3", "mean": 1.15, "tensor": [[1.15, -0.21, -0.22], [-0.22, 1.15, -0.21], [-0.21, -0.22, 1.15]]}, {"site": "Bi", "mean": 1.81, "tensor": [[1.81, -0.47, -0.58], [-0.58, 1.81, -0.47], [-0.47, -0.58, 1.81]]}, {"site": "Se", "mean": -1.85, "tensor": [[-1.36, -0.15, 0.04], [0.02, -2.57, 0.32], [-0.02, 0.73, -1.61]]}], "infrared_active_frequencies_cm-1": [29, 30, 33, 41, 45, 47, 51, 57, 60, 68, 76, 81, 85, 88, 113, 114, 115, 175, 179, 197], "permittivity_that_each_adds": [0.0, 0.31, 0.12, 0.07, 0.31, 0.0, 0.67, 0.11, 0.15, 0.01, 0.05, 0.6, 0.03, 0.02, 0.53, 0.0, 0.03, 0.42, 0.17, 0.01], "other_optical_frequencies_cm-1": [20, 28, 36, 36, 45, 47, 67, 74, 81, 94, 112, 114, 174, 193], "highest_polar_longitudinal_frequency_cm-1": 198}, "ground_state": {"method": "r²SCAN+rVV10", "program": "dft", "energy_above_hull_meV_per_atom": 0, "magnetic_order": "none"}, "notes_on_the_results": {"notes": ["Of the 3.60 that the ions add to the mean permittivity, 0.67 comes from the vibration at 51 cm⁻¹ (kinetic energy 76% Cs, 13% Bi and 11% Se), 0.60 from that at 81 cm⁻¹ (80% Se and 18% Cs) and 0.53 from that at 113 cm⁻¹ (81% Se and 16% Cs). The lowest vibration that adds 0.1 or more is at 30 cm⁻¹ (53% Cs, 30% Se and 18% Bi), and adds 0.31. The polar vibrations' mean frequency, weighted by what each adds and taken over inverse squares, is 56 cm⁻¹.", "The lowest optical vibration's kinetic energy is 44% Bi, 29% Se and 27% Cs, and the highest one's 80% Se and 20% Bi.", "The remaining notes are on the crystal's structure and ground state.", "The ground state's band edges weren't searched for again with spin–orbit coupling, so its gap with that may be too wide."]}, "run_times": {"this_property": ["r²SCAN+rVV10 finite-difference Γ-point phonons with their ground state (28 atoms, 3×3×3 k-mesh): 7.7 min on 16 vCPUs (Intel Xeon).", "r²SCAN DFPT permittivity and Born charges with their ground state (28 atoms, 3×3×3 k-mesh, further k-points of its own for the field's response): 32 s on 16 vCPUs (AMD EPYC).", "Together these used 2.2 vCPU-hours."]}}